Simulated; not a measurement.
{"formula": "FeSO4·H2O", "space_group": "C2/c", "property": "relaxed structure and ground state", "method": {"name": "revPBE+D3", "program": "dft", "in_general": "The crystal is relaxed with density functional theory in a plane-wave PAW code, using revPBE+D3, with spin. That is revPBE, a GGA functional, with the D3(BJ) correction for dispersion forces. DFT starts from a learned potential's guess (PET-MAD or PET-OMat) where that lies near the starting structure, and from the starting structure too where the guess goes far. A few collinear magnetic orders are tried wherever a moment survives, and the relaxation keeps the starting symmetry unless such an order lowers it. All this is at 0 K, for perfectly ordered crystals, without zero-point energy, spin–orbit coupling or a Hubbard U."}, "caution": "Some of these results are doubtful; see the notes after them.", "structure": {"cell": {"a": 6.99, "b": 7.675, "c": 7.646, "beta": 116.45}, "sites": [["Fe", "4c", 0.25, 0.25, 0], ["H", "8f", 0.0877, 0.0305, 0.7083], ["S", "4e", 0, 0.4097, 0.25], ["O", "4e", 0, 0.8945, 0.25], ["O", "8f", 0.0085, 0.3008, 0.0936], ["O", "8f", 0.1955, 0.4739, 0.8354]], "relaxed_in": "revPBE+D3", "starting_structure": "a measured one from the Crystallography Open Database", "before_relaxation": {"space_group": "C2/c", "cell": {"a": 7.116, "b": 7.518, "c": 7.599, "beta": 116.31}, "sites": [["Fe", "4c", 0.25, 0.25, 0], ["H", "8f", 0.0475, 0.0166, 0.6871], ["S", "4e", 0, 0.3962, 0.25], ["O", "4e", 0, 0.8989, 0.25], ["O", "8f", 0.0289, 0.2839, 0.1058], ["O", "8f", 0.1868, 0.4918, 0.8499]]}}, "values": {"volume_Å3_per_atom": 10.2, "density_g_per_cm3": 3.07, "formation_energy_eV_per_atom": -1.153, "band_gap_eV": 0.61, "least_direct_gap_eV": 0.61, "magnetic_order": "antiferromagnetic", "net_spin_moment_μB_per_formula_unit": 0.0, "largest_atomic_spin_moment_μB": 3.35}, "measured": ["Measured at 298 K: a = 7.116 Å, b = 7.518 Å, c = 7.599 Å and β = 116.31° (Kaduk, Acta Crystallographica B, 2002; COD 2103101). The relaxed volume is 0.8% larger. In the measured cell, the relaxed fractional coordinates put every atom but H within 0.20 Å of its measured place, and every H within 0.28 Å. A measured place of H is often rough, above all where it was found with X-rays, which hardly see H and put it too near the atom that it is bonded to."], "notes_on_the_results": {"notes": ["Relaxed FeSO₄·H₂O: space group C2/c, 18 atoms in the primitive cell, 10.20 Å³ per atom, 3.07 g/cm³", "Neighbours: Fe has 6 O (2 at 2.06, 2 at 2.14 and 2 at 2.23 Å) [FeO₆ octahedron, angles 85 to 95°]. H has 1 O at 0.99 Å, and faces 1 O at 1.75 Å (O–H···O 157°). S has 4 O (2 at 1.48 and 2 at 1.52 Å). O1 has 2 H at 0.99 Å (109° apart) and 2 Fe at 2.23 Å (Fe–O–Fe 120°). O2 has 1 S at 1.48 Å and 1 Fe at 2.14 Å (S–O–Fe 134°). O3 has 1 S at 1.52 Å and 1 Fe at 2.06 Å (S–O–Fe 130°). The shortest Fe–Fe distance is 3.86 Å.", "DFT ends in this structure both from the starting structure and from a learned potential's guess.", "Formation energy: −1.153 eV per atom, from ferromagnetic bcc Fe (space group Im-3m), H₂ molecules, orthorhombic S₈ (space group Fddd) and O₂ molecules.", "D3's coefficients for Fe aren't steady in this crystal. As its lengths go from 85% to 102%, their change moves D3's energy by 58 meV per atom, by the program s-dftd3. In our tests of HSE06+D3, crystals in which it moved by over 8 meV per atom typically came out 2% larger in volume than in r²SCAN+rVV10, and others 3% smaller. So this cell and its energy may be false.", "Magnetism: antiferromagnetic, with no net moment. Spins are opposed in all of the Fe–Fe pairs at 3.86 Å and in all at 5.19 Å. The spins form alternating (100) layers, 3.1 Å apart. The moments within atomic spheres, whose radii are about 0.4 of each atom's shortest bond and so grow with it, are Fe ±3.35 μB.", "This is the lowest state found from ten collinear starts. On the structure relaxed from parallel spins, rougher runs with fewer k-points give the states these energies in meV per Fe, by the share of Fe–Fe pairs that are opposed: this order (all at 3.86 Å and all at 5.19 Å), −21; all at 3.86 Å and half at 5.19 Å, −16.1; half at 3.86 Å and all at 5.19 Å, −13.1; all at 3.86 Å and none at 5.19 Å, −12.9; parallel, 0. With the full k-points, and relaxed only where that promised a gain, this state lies 21 meV per Fe below parallel spins. Relaxing this order promised next to no gain, so its structure is the one to which the parallel start relaxed. The list leaves out further states, from −9.0 up.", "Band gap (revPBE+D3): 0.61 eV, direct. That is in the zone of the magnetic cell, which is twice as large as the crystal's primitive cell and folds its bands."], "on_the_method": {"caveats": ["D3's coefficients for Fe aren't steady in this crystal. As its lengths go from 85% to 102%, their change moves D3's energy by 58 meV per atom, by the program s-dftd3. In our tests of HSE06+D3, crystals in which it moved by over 8 meV per atom typically came out 2% larger in volume than in r²SCAN+rVV10, and others 3% smaller. So this cell and its energy may be false.", "D3's coefficients change steeply with this crystal's size, which may have given it a false cell, energy, modulus or magnetic order."]}}, "run_times": {"this_calculation": ["revPBE+D3 single point, 9 runs: from 8 s (18 atoms, 72 k-points, spin-polarised, light settings) to 20 s (18 atoms, 48 k-points, spin-polarised) on 4 vCPUs (AMD EPYC), summing to 1.9 min.", "revPBE+D3 single point, 10 runs (spin-polarised): from 7 s (36 atoms, 36 k-points, light settings) to 20 s (36 atoms, 120 k-points) on 16 vCPUs (AMD EPYC), summing to 2.0 min.", "revPBE+D3 relaxation, 2 runs (18 atoms, spin-polarised, 9 steps): 12 s (63 k-points) and 13 s (96 k-points) on 16 vCPUs (AMD EPYC).", "revPBE+D3 single point with band energies, 2 runs (36 atoms, 120 k-points, spin-polarised): 18 s (bands at 6 k-points) and 34 s (bands at 128 k-points) on 16 vCPUs (AMD EPYC).", "s-dftd3, D3 dispersion energies at several volumes (18 atoms): 1 s on 4 vCPUs (Intel Xeon).", "Together these used 60 vCPU-minutes."]}}